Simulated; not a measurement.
{"formula": "Sc5Al", "space_group": "Cmmm", "property": "a calculation that gave no result", "of": {"calculation": "magnetocrystalline anisotropy", "settings": {"functional": "r2SCAN", "self-consistent": false}}, "method": {"name": "magnetocrystalline anisotropy, for the crystal as relaxed in r²SCAN", "program": "dft"}, "caution": "The crystal's structure or ground state is in some doubt; see the notes after the results.", "structure": {"cell": {"a": 4.49, "b": 13.814, "c": 4.45}, "sites": [["Sc", "2a", 0, 0, 0], ["Sc", "4i", 0, 0.3353, 0], ["Sc", "4j", 0, 0.1583, 0.5], ["Al", "2c", 0.5, 0, 0.5]], "relaxed_in": "r²SCAN", "starting_structure": "a calculated one from the Alexandria database"}, "ground_state": {"method": "r²SCAN", "program": "dft", "energy_above_hull_meV_per_atom": 56, "magnetic_order": "antiferromagnetic"}, "notes_on_the_results": {"notes": ["The anisotropy is not settled, since the spins' response to spin–orbit coupling could not be solved.", "The remaining notes are on the crystal's structure and ground state.", "DFT often gives a metal weak moments that the real one lacks, so this one's may not be real.", "In its magnetic order, a distortion shifts atoms by up to 0.03 Å, which is averaged out in the structure that is given."]}, "run_times": {"this_calculation": ["r²SCAN single point with force-theorem magnetic anisotropy, stopped by an error (12 atoms, 144 k-points, spin-polarised): 44 s on 16 vCPUs (AMD EPYC)."]}}